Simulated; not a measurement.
{"formula": "Dy4B6O15", "space_group": "C2/c", "property": "effective masses", "method": {"name": "r²SCAN without spin–orbit coupling or phonons, as the bare bands' conductivity masses, averaged over each edge's carriers at 300 K", "program": "Our DFT code and BoltzTraP2 26.3.1"}, "notes": ["A carrier's mass is the harmonic mean over directions.", "The distance to the next band is the least at one k-point, among the states within 0.1 eV of the edge.", "A density-of-states mass gives the effective density of states at 300 K, and can lie under the conductivity mass where a band isn't parabolic.", "Real 4f levels, which are left out, can lie within the gap, and then take the place of a band edge.", "Values are capped at 50 mₑ. A heavier mass is only rough, and the interpolation's noise can make it far too light.", "Coordinates of k are in the reciprocal axes of the conventional cell.", "The remaining notes are on the crystal's structure and ground state.", "The measured crystal that matches it was made under high pressure, and may be only metastable at normal pressure.", "Dy is calculated as trivalent, with its 4f electrons held in the core, so their moment and levels are left out. Its PAW file is pslibrary's, regenerated with an added f projector that was set by agreement with VASP.", "The gap in r²SCAN is usually too narrow, but the 4f levels that are left out, above all Pr's and Tb's, can really lie inside a wide gap, and make the real one narrower still."], "caution": "Some of these results are doubtful; see the notes after them.", "structure": {"cell": {"a": 11.663, "b": 4.363, "c": 18.766, "beta": 96.63}, "sites": [["Dy", "8f", 0.1335, 0.203, 0.0991], ["Dy", "8f", 0.137, 0.2127, 0.3039], ["B", "8f", 0.0676, 0.2712, 0.6945], ["B", "8f", 0.0968, 0.2948, 0.9126], ["B", "8f", 0.1693, 0.1906, 0.4745], ["O", "4e", 0, 0.8678, 0.25], ["O", "8f", 0.0139, 0.1757, 0.6213], ["O", "8f", 0.0647, 0.4025, 0.197], ["O", "8f", 0.0846, 0.3729, 0.4302], ["O", "8f", 0.1282, 0.121, 0.9788], ["O", "8f", 0.1809, 0.1319, 0.7037], ["O", "8f", 0.1797, 0.2623, 0.8611], ["O", "8f", 0.2095, 0.2957, 0.5496]], "relaxed_in": "r²SCAN", "starting_structure": "a measured one from the Crystallography Open Database"}, "values": {"electron_mass_mₑ": 1.7, "electron_masses_by_direction_mₑ": {"along a": 0.82, "along b": 1.9, "normal to the ab plane": "over 50"}, "electron_density_of_states_mass_mₑ": 2.9, "effective_density_of_conduction_states_at_300_K_per_cm3": 1.2e+20, "conduction_bottom_at": "Γ", "distance_to_the_next_conduction_band_eV": 0.0, "hole_mass_mₑ": 6.5, "hole_masses_by_direction_mₑ": {"at 2° from the normal to the bc plane": 3.9, "along b": 6.2, "at 2° from c": 26}, "hole_density_of_states_mass_mₑ": 5.5, "effective_density_of_valence_states_at_300_K_per_cm3": 3.2e+20, "valence_top_at": "zone-boundary point k = (1, 0, 0)", "distance_to_the_next_valence_band_eV": 0.0}, "ground_state": {"method": "r²SCAN", "program": "our DFT code", "energy_above_hull_meV_per_atom": 30, "magnetic_order_without_4f_moments": "none"}, "notes_on_the_results": {"notes": ["Electrons, whose edge lies at Γ: 0.82 mₑ along a, 1.88 along b and 180 normal to the ab plane, with a harmonic mean of 1.70. Their density-of-states mass, with all bands and valleys, is 2.89 mₑ. At the edge's own wavevector, the next band lies 0.01 eV higher. Among the states within 0.1 eV of the edge, that vertical distance falls to zero."], "on_the_method": {"known_error": "We have no test on bands as narrow as its holes', whose masses depend strongly on the functional, and whose real carriers often hop as small polarons."}}, "run_times": {"this_property": ["Our DFT code, r²SCAN single point with band energies, 5 runs (50 atoms, 24 k-points): from 18 s (bands at 39 k-points) to 1.8 min (bands at 320 k-points) on 16 vCPUs (AMD EPYC), summing to 5.0 min.", "BoltzTraP2, band interpolation and Boltzmann transport (50 atoms, 12 bands, 428 irreducible k-points): 7 s on 4 vCPUs (AMD EPYC).", "Together these used 80 vCPU-minutes."]}}